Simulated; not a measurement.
{"formula": "YNi2CuGa4", "space_group": "R-3m", "property": "electric field gradients and quadrupole couplings", "method": {"name": "r²SCAN", "program": "our DFT code", "known_error": "In our tests on 74 crystals, 83 quadrupole couplings of various elements lay typically 10% from the measured ones, and within 25% four times in five, though small ones can be far off."}, "notes": ["The gradients are for atoms at rest. Vzz is the tensor's principal value of largest size. A coupling is the size of eQVzz/h, for the isotope's tabulated quadrupole moment Q (Stone, IAEA, INDC(NDS)-0833, 2021). A site's number counts its element's sites in the structure's order.", "The gradient at Ni is less sure than the known error says. In our repeats of gradients over 0.3 × 10²¹ V/m² that passed our other checks, our DFT code's and VASP's sizes differed by over a quarter at 17 of 48 sites of Ni and 12 of 44 of Ir, against 4% of all others."], "caution": "Some of these results are doubtful; see the notes after them.", "values": {"sites": {"Y": {"Vzz_1e21_V_per_m2": 1.6, "asymmetry": 0.0}, "Ni": {"Vzz_1e21_V_per_m2": 0.44, "asymmetry": 0.0, "isotope": "61Ni", "quadrupole_coupling_size_MHz": 1.72, "highest_NQR_line_MHz": 0.862}, "Cu": {"Vzz_1e21_V_per_m2": -1.21, "asymmetry": 0.0, "Vzz_axis": "along c (towards a neighbouring Ga)", "isotope": "63Cu", "quadrupole_coupling_size_MHz": 6.42, "highest_NQR_line_MHz": 3.21}, "Ga1": {"Vzz_1e21_V_per_m2": 4.09, "asymmetry": 0.0, "isotope": "69Ga", "quadrupole_coupling_size_MHz": 16.9, "highest_NQR_line_MHz": 8.47}, "Ga2": {"Vzz_1e21_V_per_m2": 0.11, "asymmetry": 0.0, "isotope": "69Ga", "quadrupole_coupling_size_MHz": 0.454, "highest_NQR_line_MHz": 0.227}}}, "structure": {"cell": {"a": 4.064, "c": 25.638}, "sites": [["Y", "3a", 0, 0, 0], ["Ni", "6c", 0, 0, 0.2333], ["Cu", "3b", 0, 0, 0.5], ["Ga", "6c", 0, 0, 0.1295], ["Ga", "6c", 0, 0, 0.4031]], "relaxed_in": "r²SCAN", "starting_structure": "a calculated one from the Alexandria database"}, "ground_state": {"method": "r²SCAN", "program": "our DFT code", "energy_above_hull_meV_per_atom": 102, "magnetic_order": "none"}, "notes_on_the_results": {"notes": ["By Löwdin's projections, Cu's d orbitals hold 9.71 electrons, and dxy + dx²−y² − (dxz + dyz)/2 − dz² is 0.00, with z along the axis of Vzz. These counts move charge from anions to cations, so they compare only between sites with like neighbours, and to about 0.03 electron. A positive imbalance makes Vzz more positive, but uneven p orbitals, which aren't counted, often outweigh it.", "At Y, Ni, Ga1 and Ga2, a coarser mesh of k-points may change the gradient by up to a quarter, or by 0.04 × 10²¹ V/m² where it is small."]}, "run_times": {"this_property": ["Our DFT code, r²SCAN single point with electric field gradients, 2 runs (8 atoms): 20 s (3,200 k-points) and 24 s (2,000 k-points) on 16 vCPUs.", "Our DFT code, r²SCAN single point (8 atoms, 800 k-points): 51 s on 4 vCPUs (Intel Xeon).", "Together these used 15 vCPU-minutes."]}}